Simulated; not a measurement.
{"formula": "Sr2Mg17", "space_group": "R-3m", "property": "relaxed structure and formation energy", "method": {"name": "r²SCAN", "program": "dft", "known_error": "On alloys and other crystals with few anions or none in our tests, it missed measured formation enthalpies by 0.05 eV per atom and volumes by 1.5% on average. Its competing phases and elements may have used any of our builds. Put on one zero, their energies agreed within 0.13 meV per atom in nine of ten, but about one magnetic run in fifty ended in another state."}, "notes": ["A learned potential took the relaxation's first steps, and DFT finished it. No distortion of lower symmetry was looked for, except any that an order of spins or orbitals brings, so the crystal may be unstable against one.", "The hull is built from a list of measured and predicted phases of these elements, in the same method. Most of those were relaxed by a learned potential and then loosely by DFT, which in a few left the potential's cell as it was.", "The states at the Fermi level are averaged over about 0.1 eV.", "A label such as Mg1 counts that element's sites, in the structure's order.", "The formation energy is relative to fcc Sr (ferromagnetic in r²SCAN, unlike the real metal; the moments lower that metal by about 8 meV per Sr atom) and hcp Mg."], "structure": {"cell": {"a": 10.5, "c": 15.373}, "sites": [["Sr", "6c", 0, 0, 0.338], ["Mg", "6c", 0, 0, 0.0986], ["Mg", "9d", 0.5, 0, 0.5], ["Mg", "18f", 0.2959, 0, 0], ["Mg", "18h", 0.1656, 0.8344, 0.4864]], "relaxed_in": "r²SCAN", "before_relaxation": {"source": "a calculated one from the Alexandria database", "space_group": "R-3m", "cell": {"a": 10.532, "c": 15.398}, "sites": [["Sr", "6c", 0, 0, 0.3375], ["Mg", "6c", 0, 0, 0.0994], ["Mg", "9d", 0.5, 0, 0.5], ["Mg", "18f", 0.2968, 0, 0], ["Mg", "18h", 0.1654, 0.8346, 0.486]]}}, "values": {"formation_energy_eV_per_atom": -0.053, "energy_above_hull_meV_per_atom": 0, "cohesive_energy_eV_per_atom": 1.77, "band_gap_eV": 0.0, "states_at_fermi_level_per_eV_per_atom": 0.46, "unenhanced_sommerfeld_coefficient_mJ_per_K2_per_mol_of_atoms": 1.07, "density_g_per_cm3": 2.0, "volume_Å3_per_atom": 25.75, "magnetic_order": "none", "dimensions_of_bonding": 3, "is_polar": false, "nearest_neighbours_Å": {"Mg–Mg": 3.02, "Sr–Mg": 3.68}, "neighbours": {"Sr": "19 Mg at 3.68 to 4.05 Å", "Mg1": "13 Mg at 3.03 to 3.46 Å and 1 Sr at 3.68 Å", "Mg2": "10 Mg (4 at 3.02, 4 at 3.05 and 2 at 3.21 Å) and 2 Sr at 4.02 Å [icosahedron]", "Mg3": "10 Mg at 3.02 to 3.46 Å and 2 Sr at 3.71 Å [distorted icosahedron]", "Mg4": "9 Mg at 3.04 to 3.30 Å and 3 Sr (1 at 3.78, 1 at 3.90 and 1 at 4.05 Å) [distorted icosahedron]"}, "lowest_mixture_of_other_formulas": [{"formula": "SrMg12", "space_group": "I4/mmm", "share_of_atoms": 0.782, "formation_energy_eV_per_atom": -0.033, "structure_is_from": "Alexandria"}, {"formula": "Sr6Mg23", "space_group": "Fm-3m", "share_of_atoms": 0.218, "formation_energy_eV_per_atom": -0.082, "structure_is_from": "the Materials Project"}], "energy_above_that_mixture_meV_per_atom": -10}, "measured": ["Measured on Sr2Mg17 (P63/mmc): volume 26.19 Å³/atom (diffraction)."], "notes_on_the_results": {"notes": ["Another structure of this formula, a measured one (COD 1521729) in space group P6_3/mmc, lies 1 meV per atom above the crystal, which counts as a tie, and has nearly the same volume.", "The relaxed crystal is itself among the listed phases, one built by analogy with a form of Ba₂Mg₁₇.", "No moments survive from a start with parallel spins."]}, "run_times": {"relaxation_and_ground_state": ["The learned potential PET-MAD, first guess at the structure, which DFT may not use (19 atoms): 22 s on 4 vCPUs (AMD EPYC).", "r²SCAN single point, 2 runs (19 atoms): 20 s (80 k-points, light settings) and 39 s (3×3×3 k-mesh, spin-polarised) on 4 vCPUs (Intel Xeon).", "r²SCAN single point, 2 runs (19 atoms): 7 s (80 k-points, spin-polarised, light settings) and 11 s (200 k-points) on 16 vCPUs.", "r²SCAN relaxation (19 atoms, 108 k-points, 4 steps): 13 s on 16 vCPUs (Intel Xeon).", "r²SCAN single point with band energies (19 atoms, 108 k-points, bands at 69 k-points): 22 s on 16 vCPUs (Intel Xeon).", "Together these used 20 vCPU-minutes."]}}